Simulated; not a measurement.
{"series": "MoSSe (Se–Mo–S from the bottom) on MoSSe (S–Mo–Se from the bottom), parallel", "what_changes": "the density of added electrons", "about": "These values are gathered from the members' own records, and the series may have further members that aren't given here. A pair of members is compared in the methods that have both. The methods disagree on it if two put it in opposite orders, each by more than any stated margin, and it's otherwise too close to tell if one is within that margin. Signs are counted likewise. A percentage is null where the mean size is within the margin. Agreement between methods doesn't show that they're right.", "quantities": [{"quantity": "the potential's step in the first hollow (AbA BcB), in mV", "methods_and_checks": ["Plane-wave PAW DFT in VASP, for free-standing layers with static nuclei, each in its method's own structure. Each layer's type of structure is assumed, and it may never have been made in that form. A stacking's letters are its planes' sites from the bottom, with capitals for the anions and a space between layers. A step is the electrostatic potential in the vacuum above less that below. With carriers, r²SCAN+rVV10's steps are 38% off those measured in bilayers over one gate, and mostly too high. The atoms are held."], "members": [{"member": "−3×10¹³ electrons/cm²", "r²SCAN+rVV10": -16.2, "LDA": -30.9}, {"member": "−1×10¹³ electrons/cm²", "r²SCAN+rVV10": -26.8, "LDA": -42.7}, {"member": "−0.3×10¹³ electrons/cm²", "r²SCAN+rVV10": -32.9, "LDA": -48.1}, {"member": "0×10¹³ electrons/cm²", "r²SCAN+rVV10": -36.2, "LDA": -50.7}, {"member": "+0.3×10¹³ electrons/cm²", "r²SCAN+rVV10": -31.3, "LDA": -47.8}, {"member": "+1×10¹³ electrons/cm²", "r²SCAN+rVV10": -23.3, "LDA": -41.6}, {"member": "+3×10¹³ electrons/cm²", "r²SCAN+rVV10": -11.8, "LDA": -26.9}], "agreement": {"margin": 0.5, "all methods": {"on_each_member's_sign": {"agree": 7, "disagree": 0}, "on_each_pair's_order": {"agree": 19, "disagree": 0, "too_close_to_tell": 2}}, "LDA against r²SCAN+rVV10": {"on_each_member's_sign": {"agree": 7, "disagree": 0}, "on_each_pair's_order": {"agree": 20, "disagree": 0}, "mean_difference": -15.7, "mean_absolute_difference_as_percent_of_the_mean_size": 61.7, "mean_absolute_difference_in_changes_between_members_as_percent_of_their_mean_size": 13.8}}}, {"quantity": "the energy of the bridge over the first hollow (AbA BcB), in meV per cell"}]}